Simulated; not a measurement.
{"material": "amorphous SiO₂/largely crystalline HfO₂ with an oxide layer of 75% Po and 25% In", "family": "dipole layers between amorphous silica and largely crystalline hafnia", "design": {"dopant": "Po", "codopant": "In", "share": 25}, "added_cations_1e14_per_cm2": {"In": 1.81, "Po": 5.44}, "method": "Learned potentials made this structure. NEP89 quenched the two films, and PET-MAD relaxed them, and then, with every mass set to 25 u, melted the middle of the stack at 5000 K, held it at 3200 K for 4.5 ps, cooled it to 1400 K in 9 ps and then to 100 K, and relaxed it. r²SCAN at 500 eV (PAW, Γ point, dipole correction) then relaxed it for up to 12 steps, towards 0.12 eV/Å. Atoms tagged 0 stayed where the potentials put them, and those tagged 2 moved as one body. The undoped stacks' and crystalline oxides' values were calculated beforehand in the DFT code, with the same PAW files. A threshold shift is the vacuum step of a blank, which is the same stack with a layer of HfO₂, less this stack's.", "check_against_measurements": "This method missed its check: for six elements, differences between mean shifts were 0.32 V off, where 0.25 was allowed and predicting no change gives 0.44. That supports a large change's direction, and not its size. The other quantities are unchecked. No measured shift was compared for In. No measured shift was compared for Po.", "limits": "There is no silicon channel, gate metal or fixed charge, and the layer was put at the interface by hand. The potentials have no explicit long-range electrostatics. PET-MAD's energies favour large dipoles more than r²SCAN's do, so it probably exaggerates differences between layers. The slab's free faces can set its gap. The melt's height is fixed by an assumed volume for each oxide, which the added thickness mostly repeats.", "note": "This is one small glass. Its step scatters from glass to glass by 0.6 to 1.2 V, depending on the layer, so only the mean of many is a prediction. A state's shares are as the DFT code divides it among the atoms, and another division would give other shares.", "zero_of_the_shifts": "The blank only adds HfO₂ to HfO₂, which should shift nothing, yet its vacuum step lies 0.26 ± 0.05 V from that of the stack with no layer, for an unknown cause. So the zero of these shifts is unsure by about that much, and those from the blank were mostly more negative than the measured ones.", "threshold_shift_of_all_cells_V": {"mean": -0.716, "standard_error": 0.068, "cells": 125, "mean_from_the_stack_with_no_layer": -0.455}, "r2SCAN": {"vacuum_step_hafnia_less_silica_eV": -1.286, "slab_gap_eV": 2.786, "highest_filled_state_shares": {"O": 0.84, "Si": 0.0, "Hf": 0.04, "Po": 0.12, "In": 0.0}, "lowest_empty_state_shares": {"O": 0.43, "Si": 0.01, "Hf": 0.01, "Po": 0.55, "In": 0.0}, "threshold_shift_V": 0.37, "largest_force_left_eV_per_angstrom": 0.197, "dopants": {"In": {"effective_coordination_number": 4.47, "oxygen_bond_angstrom": 2.091, "share_of_its_oxygens_on_Si": 0.62, "share_of_its_oxygens_on_Hf": 0.38}, "Po": {"effective_coordination_number": 3.96, "oxygen_bond_angstrom": 2.089, "share_of_its_oxygens_on_Si": 0.38, "share_of_its_oxygens_on_Hf": 0.62}}, "Si_O_Si_bridges": 39, "oxygens_on_one_Si": 18, "O_O_bonds": 0}, "structure_from_the_learned_potentials": {"cell_angstrom": [10.5, 10.5, 30.0], "elements": "O O O O O O O O O O Si O O Si O Si O Si Si Si O O Si O Si Si O O O O O O O O O Si Si Si Si O O O O Si Si Si Si O O O O O O Si O Si Si Si O Si Si O O O Si O O O O O O O O O Hf O O Hf O O O O Hf Hf O Hf Hf O O O O O O O Hf Hf Hf O O O Hf O O O O Hf O O O O O Hf Hf O O O O Hf O O O Hf Hf O O Hf Hf O O O Hf O Hf O O Hf Hf O Hf O Hf O O O O O Po O In Po O O O O Po O O In O Po O Po O Po O O O", "tags": "11111101011001100110110011000111111010000000110010101101010001010100000021221212222211112112111112211221111222121222221121212211222221111121221111111111111111111111111", "positions_angstrom": [[1.631, 0.004, 15.23], [2.545, 6.412, 12.808], [9.616, 9.923, 11.109], [1.46, 0.252, 10.189], [7.027, 9.175, 12.644], [0.335, 7.933, 12.516], [4.453, 9.65, 7.004], [1.285, 10.178, 19.258], [8.537, 1.467, 6.555], [9.229, 6.618, 14.321], [3.343, 5.283, 11.96], [7.376, 3.233, 5.242], [0.946, 4.693, 7.244], [1.75, 0.922, 11.662], [5.754, 0.101, 10.816], [6.876, 3.673, 9.166], [5.668, 2.308, 6.767], [5.611, 9.325, 11.817], [1.082, 3.484, 10.635], [7.638, 4.477, 6.283], [7.561, 4.639, 10.24], [6.975, 2.118, 9.64], [7.037, 1.801, 6.027], [3.736, 7.984, 9.063], [10.278, 9.461, 12.533], [10.456, 10.277, 9.755], [4.227, 7.091, 6.656], [0.634, 2.072, 6.836], [2.06, 8.692, 7.137], [3.164, 1.265, 12.26], [5.71, 8.017, 10.835], [4.237, 5.943, 10.784], [4.401, 9.325, 12.837], [10.193, 4.28, 10.672], [6.419, 5.993, 17.171], [10.15, 5.696, 7.268], [7.658, 9.858, 13.963], [1.544, 3.213, 7.573], [5.978, 0.838, 9.414], [6.539, 0.26, 5.65], [0.088, 8.867, 8.97], [5.784, 6.479, 8.633], [7.687, 3.846, 7.781], [4.573, 2.698, 7.893], [4.533, 3.923, 14.485], [4.856, 7.092, 9.842], [0.469, 8.68, 7.388], [9.09, 5.178, 6.143], [4.309, 2.304, 14.761], [5.279, 3.87, 8.808], [4.322, 4.439, 12.952], [10.352, 9.984, 6.612], [4.666, 10.178, 18.884], [1.254, 0.926, 16.463], [9.738, 0.863, 8.742], [9.994, 6.709, 20.159], [5.798, 6.813, 7.025], [9.054, 5.306, 10.231], [4.536, 1.378, 8.849], [9.944, 0.983, 7.142], [3.575, 8.362, 7.474], [3.36, 7.767, 17.144], [6.461, 5.6, 6.196], [6.055, 4.245, 14.973], [6.073, 9.755, 6.867], [0.781, 2.253, 11.639], [9.519, 5.755, 8.761], [6.605, 8.215, 6.715], [3.15, 3.108, 7.232], [6.627, 10.364, 8.283], [1.504, 2.949, 9.161], [10.481, 7.232, 6.871], [4.748, 1.309, 22.94], [1.234, 2.22, 19.175], [1.246, 8.03, 24.33], [1.243, 9.284, 22.747], [7.768, 4.544, 18.802], [6.494, 5.446, 23.23], [3.362, 4.657, 15.415], [1.248, 6.559, 22.942], [6.494, 4.071, 24.7], [8.242, 9.286, 22.747], [9.995, 5.447, 23.23], [4.747, 2.779, 24.332], [8.956, 4.035, 15.912], [2.881, 1.048, 19.506], [10.058, 1.053, 19.406], [10.078, 5.258, 20.878], [8.245, 6.562, 22.94], [2.914, 2.585, 20.982], [6.377, 2.595, 20.747], [1.248, 4.033, 22.75], [3.021, 7.918, 20.651], [6.526, 10.395, 20.854], [1.298, 3.738, 20.555], [1.25, 8.915, 20.717], [4.961, 8.904, 17.26], [2.997, 1.631, 24.758], [2.995, 4.072, 24.708], [1.775, 4.556, 18.457], [8.119, 3.598, 20.547], [9.991, 1.632, 24.757], [2.997, 6.882, 24.758], [6.521, 5.135, 21.048], [2.632, 1.078, 17.382], [6.607, 6.309, 19.178], [8.235, 1.95, 19.197], [6.495, 9.322, 24.705], [8.246, 1.314, 22.931], [4.746, 6.561, 22.938], [3.095, 10.346, 21.142], [9.993, 0.196, 23.231], [4.649, 3.78, 20.635], [6.494, 6.88, 24.757], [9.995, 6.882, 24.756], [4.751, 9.285, 22.745], [4.742, 4.034, 22.749], [2.995, 0.196, 23.23], [8.814, 9.838, 19.055], [9.276, 9.723, 13.766], [1.244, 1.309, 22.947], [4.853, 8.984, 20.645], [4.747, 8.03, 24.33], [6.535, 7.827, 20.871], [2.996, 9.323, 24.699], [8.245, 2.78, 24.326], [6.317, 1.298, 19.082], [9.986, 2.733, 20.808], [8.245, 4.038, 22.744], [6.5, 1.629, 24.754], [8.244, 8.031, 24.331], [9.994, 4.074, 24.701], [6.498, 0.194, 23.229], [2.912, 5.126, 21.044], [10.338, 0.691, 17.23], [7.142, 4.273, 16.769], [8.192, 8.925, 20.713], [6.992, 0.216, 17.3], [1.245, 2.782, 24.334], [4.628, 10.15, 15.744], [2.996, 5.444, 23.234], [9.99, 9.324, 24.702], [4.506, 2.26, 19.151], [0.798, 7.242, 19.376], [1.217, 2.6, 15.985], [9.96, 7.884, 21.308], [8.402, 9.253, 17.052], [7.332, 0.916, 14.218], [3.368, 0.177, 14.048], [9.855, 3.226, 14.336], [4.915, 7.588, 19.099], [9.988, 10.441, 21.152], [0.678, 4.65, 13.776], [6.858, 8.292, 17.964], [0.923, 6.7, 14.037], [6.197, 2.595, 17.29], [8.584, 7.045, 19.46], [5.95, 1.293, 15.67], [8.861, 6.452, 11.369], [2.854, 3.39, 17.053], [1.07, 10.399, 12.732], [7.816, 5.992, 13.091], [8.421, 4.062, 13.075], [3.08, 6.529, 18.924], [4.745, 5.043, 19.054], [7.225, 8.957, 15.259], [2.301, 4.348, 11.184]]}, "structure_after_r2SCAN": {"cell_angstrom": [10.5, 10.5, 30.0], "elements": "O O O O O O O O O O Si O O Si O Si O Si Si Si O O Si O Si Si O O O O O O O O O Si Si Si Si O O O O Si Si Si Si O O O O O O Si O Si Si Si O Si Si O O O Si O O O O O O O O O Hf O O Hf O O O O Hf Hf O Hf Hf O O O O O O O Hf Hf Hf O O O Hf O O O O Hf O O O O O Hf Hf O O O O Hf O O O Hf Hf O O Hf Hf O O O Hf O Hf O O Hf Hf O Hf O Hf O O O O O Po O In Po O O O O Po O O In O Po O Po O Po O O O", "tags": "11111101011001100110110011000111111010000000110010101101010001010100000021221212222211112112111112211221111222121222221121212211222221111121221111111111111111111111111", "positions_angstrom": [[1.968, 0.277, 15.083], [2.624, 6.497, 12.718], [9.587, 9.939, 11.096], [1.444, 0.25, 10.211], [7.048, 9.09, 12.687], [0.397, 7.939, 12.382], [4.453, 9.65, 7.004], [1.846, 10.601, 19.001], [8.537, 1.467, 6.555], [9.281, 6.625, 14.257], [3.402, 5.336, 11.894], [7.376, 3.233, 5.242], [0.946, 4.693, 7.244], [1.752, 0.92, 11.68], [5.821, 0.069, 10.814], [6.876, 3.673, 9.166], [5.668, 2.308, 6.767], [5.674, 9.285, 11.797], [1.137, 3.499, 10.643], [7.638, 4.477, 6.283], [7.606, 4.604, 10.249], [6.967, 2.117, 9.64], [7.037, 1.801, 6.027], [3.736, 7.984, 9.063], [10.288, 9.448, 12.484], [10.448, 10.278, 9.749], [4.227, 7.091, 6.656], [0.634, 2.072, 6.836], [2.06, 8.692, 7.137], [3.196, 1.278, 12.202], [5.739, 7.964, 10.846], [4.188, 5.929, 10.637], [4.451, 9.315, 12.803], [10.28, 4.342, 10.69], [6.963, 6.575, 16.963], [10.15, 5.696, 7.268], [7.716, 9.836, 13.955], [1.544, 3.213, 7.573], [5.978, 0.838, 9.414], [6.539, 0.26, 5.65], [0.088, 8.867, 8.97], [5.784, 6.479, 8.633], [7.687, 3.846, 7.781], [4.573, 2.698, 7.893], [4.864, 4.312, 14.385], [4.864, 7.102, 9.813], [0.469, 8.68, 7.388], [9.09, 5.178, 6.143], [4.708, 2.707, 14.666], [5.279, 3.87, 8.808], [4.553, 4.681, 12.838], [10.352, 9.984, 6.612], [5.25, 10.572, 18.593], [1.707, 1.292, 16.27], [9.738, 0.863, 8.742], [10.578, 7.124, 19.907], [5.798, 6.813, 7.025], [9.089, 5.308, 10.234], [4.536, 1.378, 8.849], [9.944, 0.983, 7.142], [3.575, 8.362, 7.474], [4.032, 8.0, 16.79], [6.461, 5.6, 6.196], [6.396, 4.777, 14.773], [6.073, 9.755, 6.867], [0.807, 2.275, 11.659], [9.519, 5.755, 8.761], [6.605, 8.215, 6.715], [3.15, 3.108, 7.232], [6.627, 10.364, 8.283], [1.504, 2.949, 9.161], [10.481, 7.232, 6.871], [5.314, 1.719, 22.666], [1.816, 2.66, 18.86], [1.812, 8.44, 24.056], [1.809, 9.694, 22.473], [8.262, 4.939, 18.55], [7.06, 5.855, 22.955], [3.735, 5.048, 15.342], [1.814, 6.968, 22.668], [7.06, 4.48, 24.426], [8.808, 9.696, 22.473], [10.561, 5.857, 22.956], [5.313, 3.188, 24.057], [9.287, 4.169, 15.766], [3.461, 1.416, 19.22], [10.626, 1.49, 19.174], [10.682, 5.682, 20.629], [8.811, 6.971, 22.666], [3.456, 2.978, 20.696], [6.895, 2.982, 20.488], [1.814, 4.442, 22.476], [3.572, 8.323, 20.355], [7.11, 10.788, 20.553], [1.857, 4.168, 20.293], [1.808, 9.323, 20.452], [5.655, 9.085, 16.898], [3.563, 2.041, 24.483], [3.561, 4.481, 24.434], [2.253, 5.036, 18.24], [8.644, 3.976, 20.303], [10.556, 2.042, 24.483], [3.563, 7.292, 24.484], [7.08, 5.521, 20.784], [3.127, 1.433, 17.109], [7.156, 6.756, 19.006], [8.763, 2.315, 18.986], [7.061, 9.732, 24.431], [8.812, 1.724, 22.657], [5.311, 6.97, 22.664], [3.674, 10.751, 20.858], [10.559, 0.606, 22.956], [5.179, 4.182, 20.369], [7.06, 7.289, 24.483], [10.561, 7.292, 24.482], [5.317, 9.695, 22.471], [5.308, 4.443, 22.475], [3.561, 0.606, 22.956], [9.539, 10.184, 18.803], [9.324, 9.559, 13.773], [1.81, 1.718, 22.673], [5.391, 9.388, 20.357], [5.313, 8.44, 24.055], [7.07, 8.21, 20.683], [3.562, 9.733, 24.425], [8.811, 3.19, 24.052], [6.826, 1.677, 18.845], [10.547, 3.164, 20.524], [8.811, 4.448, 22.47], [7.066, 2.039, 24.48], [8.81, 8.44, 24.057], [10.56, 4.483, 24.427], [7.064, 0.603, 22.955], [3.48, 5.539, 20.765], [10.781, 1.082, 17.02], [7.56, 4.745, 16.62], [8.719, 9.309, 20.444], [7.621, 0.715, 17.039], [1.811, 3.191, 24.06], [5.056, 10.512, 15.59], [3.562, 5.853, 22.96], [10.556, 9.733, 24.428], [5.035, 2.686, 18.868], [1.354, 7.668, 19.085], [1.629, 2.935, 15.765], [10.525, 8.298, 21.05], [8.944, 9.72, 16.912], [7.553, 0.938, 14.025], [3.707, 0.339, 13.98], [10.034, 3.322, 14.155], [5.466, 7.996, 18.835], [10.56, 10.866, 20.888], [0.795, 4.776, 13.565], [7.5, 8.856, 18.034], [0.99, 6.769, 13.901], [6.656, 3.03, 17.026], [9.15, 7.406, 19.233], [6.333, 1.666, 15.493], [8.885, 6.468, 11.34], [3.208, 3.732, 16.897], [1.031, 10.428, 12.742], [7.842, 6.002, 13.05], [8.526, 4.082, 13.005], [3.632, 6.917, 18.643], [5.285, 5.446, 18.78], [7.316, 9.084, 15.361], [2.392, 4.281, 11.24]]}, "run_times": ["melt and quench of 2 cells with the learned potential PET-MAD, 64 runs (167 atoms): 2,156 to 4,934 s each on 4 vCPUs (AMD EPYC, Intel Xeon).", "r²SCAN relaxation, 125 runs (167 atoms): 555 to 2,486 s each on 16 vCPUs (AMD EPYC, Intel Xeon).", "HSE06 single point, 4 runs (167 atoms): 668 to 1,699 s each on 16 vCPUs (AMD EPYC, Intel Xeon)."]}